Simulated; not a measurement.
{"material": "amorphous AlN", "defect": "As in place of Al", "method": "These results are calculated by density functional theory, in the hybrid HSE06 unless a key names another functional. The film is modelled by 6 periodic cells, with no surface, which were chosen from 12 for a low energy and a wide gap. First the learned potential PET-MAD-S 1.6 quenched them from the melt at about 100 K/ps, with springs to keep hot anions from pairing. r²SCAN then aged each by keeping whichever of over 100 local disturbances lowered it, and r²SCAN+rVV10 relaxed it to zero stress. Plain r²SCAN then relaxed its atoms once more. Each site is a random Al atom of a cell. The film only relaxes about the defect, and isn't melted or annealed with it, so an impurity that was there during growth may be bonded otherwise. Our plane-wave PAW DFT code relaxed each charge at fixed volume and spin, first in r²SCAN (500 eV) from distorted starts and from the neighbouring charges' structures, and then in HSE06 (450 eV) from the best of those, at the k-point (¼, ¼, ¼), with Γ too for the band edges. Spin–orbit coupling and zero-point motion are left out. Charged cells have Kumagai and Oba's correction, and vertical levels that of Gake et al., both in our own code, with the film's dielectric constants from perturbation theory in r²SCAN, at Γ in one to three of its cells.", "known_error": "In our tests, mostly on vacancies, H and main-group guests in oxides and nitrides, a site's thermodynamic level in HSE06 moved by 0.05 eV in VASP at the same structures (root mean square), by 0.2 in a cell four times as large, and by 0.2 with 60% more starts, which moved a mean of six sites by 0.1. Most hardly moved, and a few by 1 eV or more. Those starts moved HSE06's vertical levels by 0.4 eV, and formation energies in both HSE06 and r²SCAN by 0.2, apart from two sites in Si₃N₄. Where we compared them, HSE06's gaps of such cells lay from about 1.5 eV under measured ones (SiO₂ and AlN) to about 1 over (Nb₂O₅), so whether a level near an edge is in a real film's gap isn't settled.", "check_against_measurements": "We found no measured level of an identified defect in an amorphous nitride. In HSE06, eleven vertical levels in amorphous oxides were 0.9 eV from measured absorption, photoemission and detrapping energies (root mean square), which misses our bar of 0.6, though an absorption also has the attraction that these leave out. The error in a change was 1.2 eV, against 2.1 for predicting none. HSE06's thermodynamic levels in two silicate glasses failed against redox potentials in melts: under 80% of pairs were in order, and changes were worse than predicting none. A melt compensates each charge and these cells don't, and the errors follow the defect's charge, by about 1 eV for each unit.", "definitions": "A level is the Fermi level at which two relaxed charges are equal in energy, whatever barrier lies between them. A vertical level keeps the atoms of its first charge, and has no attraction between electron and hole. Each method's edges are its own highest filled and lowest empty levels of the same cell with nothing added. They can be tail states, and they and the film's own traps can lie on the miscoordinated atoms that a fast quench leaves. U is the level at which a charge gains an electron less that at which it loses one. It is given only at sites where every carrier is on or beside the defect, and the spin on the As changes in both steps with no bond between anions made or broken, so its mean needn't be the difference of the mean levels. A carrier counts as spread if under about half of it lies in a sphere of 15 atoms' volume. So small a cell can't hold a shallow, hydrogen-like state. A state with no unpaired electron is spin-restricted. Each method has its own state of each charge, which is the lowest that it found, except that one with a spread carrier has to be 0.7 eV lower to count, and one with a carrier trapped elsewhere 0.5 eV. Charges that weren't tried can be lower, as the film itself can trap further carriers. A bond is any contact within 0.45 Å of the covalent radii's sum that no third atom bridges at over 80°. Formation energies have the Fermi level at the method's own valence edge, and exchange atoms with black As and fcc Al. They leave out what the glass itself gained, where undoing the defect shows a gain. If the As held all the change, its formal valence would be the charge plus 3. An atom's spin or share is that in its Voronoi cell.", "charges_tried": ["+2", "+1", "0", "−1"], "site": "5 of 6", "place_angstrom": [2.25, 2.77, 8.8], "bonds_of_the_Al_that_was_there_in_r2scan": "N at 1.91, N at 1.93, N at 1.95, N at 1.96 Å", "the_host_cells_atoms_by_number_of_bonds_in_r2scan": {"Al": {"3": 2, "4": 50, "5": 2}, "N": {"3": 3, "4": 48, "5": 3}}, "structure_before_relaxing_made_from_the_r2scan_host": {"lattice_angstrom": [[10.479, -0.015, 0.032], [-0.015, 10.631, 0.062], [0.032, 0.062, 10.522]], "positions_angstrom": {"Al1": [3.15, 1.69, 5.89], "Al2": [1.75, 6.84, 5.74], "Al3": [10.29, 4.78, 3.6], "Al4": [6.52, 10.63, 10.24], "Al5": [8.08, 7.09, 2.48], "Al6": [0.48, 4.71, 6.62], "Al7": [5.97, 8.87, 3.47], "Al8": [9.98, 8.97, 7.02], "Al9": [8.47, 1.55, 9.95], "Al10": [3.83, 9.45, 5.52], "Al11": [2.97, 8.74, 2.9], "Al12": [4.85, 1.46, 7.86], "Al13": [4.55, 6.6, 1.9], "Al14": [8.0, 0.51, 7.07], "Al15": [7.97, 5.59, 5.41], "Al16": [8.32, 9.63, 1.28], "Al17": [0.63, 9.84, 2.33], "Al18": [9.01, 6.24, 8.34], "Al19": [2.17, 10.35, 8.19], "Al20": [5.87, 0.84, 5.16], "Al21": [10.29, 8.22, 10.36], "Al22": [2.81, 4.69, 3.76], "Al23": [1.4, 5.69, 9.27], "Al24": [7.61, 2.98, 6.95], "Al25": [4.69, 9.55, 8.3], "Al26": [9.5, 5.53, 0.59], "Al27": [3.67, 4.59, 6.86], "Al28": [9.61, 3.19, 1.52], "Al29": [6.46, 1.45, 2.33], "Al30": [1.29, 6.65, 1.68], "Al31": [5.45, 3.51, 4.5], "Al32": [6.77, 8.62, 6.18], "Al33": [7.8, 8.93, 8.92], "Al34": [0.27, 1.67, 6.6], "Al35": [8.44, 10.18, 4.32], "Al36": [1.11, 10.14, 5.19], "Al37": [10.3, 7.6, 4.13], "Al38": [8.29, 2.49, 4.54], "Al39": [2.15, 4.25, 1.29], "Al40": [4.29, 5.2, 9.83], "Al41": [3.2, 1.28, 3.08], "Al42": [3.3, 7.14, 7.7], "Al43": [6.4, 7.1, 0.09], "Al44": [0.46, 1.57, 3.57], "Al45": [6.67, 4.56, 1.71], "Al46": [0.76, 0.87, 0.32], "Al47": [4.6, 3.0, 1.59], "Al48": [9.87, 3.48, 9.01], "Al49": [4.78, 6.69, 4.98], "Al50": [6.12, 6.61, 7.74], "Al51": [3.08, 8.1, 10.41], "Al52": [7.17, 4.3, 9.81], "Al53": [3.65, 0.27, 0.32], "N54": [0.52, 8.19, 5.66], "N55": [8.35, 9.56, 6.15], "N56": [5.46, 4.02, 0.19], "N57": [6.38, 1.46, 6.85], "N58": [1.44, 0.96, 2.08], "N59": [7.03, 8.83, 0.12], "N60": [2.55, 4.32, 9.96], "N61": [4.51, 6.86, 0.05], "N62": [4.45, 1.88, 4.63], "N63": [1.21, 5.18, 4.79], "N64": [0.7, 3.12, 7.72], "N65": [4.61, 1.12, 1.71], "N66": [10.1, 2.3, 10.51], "N67": [3.46, 7.63, 5.92], "N68": [1.12, 8.05, 2.85], "N69": [10.17, 9.85, 0.72], "N70": [7.52, 0.82, 0.94], "N71": [9.23, 7.23, 1.07], "N72": [8.23, 4.23, 0.87], "N73": [10.2, 10.42, 3.93], "N74": [2.76, 10.07, 4.18], "N75": [8.03, 3.07, 8.78], "N76": [2.99, 3.21, 2.56], "N77": [7.16, 3.85, 5.32], "N78": [7.3, 1.01, 3.95], "N79": [6.04, 3.28, 2.76], "N80": [4.96, 0.36, 9.4], "N81": [1.91, 5.82, 7.39], "N82": [6.17, 8.52, 7.93], "N83": [3.09, 8.7, 8.66], "N84": [1.46, 1.66, 5.15], "N85": [6.47, 6.35, 1.88], "N86": [8.98, 1.88, 6.21], "N87": [9.02, 6.21, 3.88], "N88": [6.53, 6.78, 5.82], "N89": [3.71, 0.08, 6.93], "N90": [3.1, 9.31, 1.16], "N91": [3.58, 2.82, 7.44], "N92": [2.9, 5.79, 2.19], "N93": [2.22, 0.99, 9.6], "N94": [9.24, 5.37, 6.74], "N95": [5.63, 9.62, 5.1], "N96": [1.43, 7.2, 10.4], "N97": [7.24, 6.08, 9.14], "N98": [9.44, 8.08, 8.59], "N99": [7.76, 8.91, 3.01], "N100": [4.2, 4.88, 5.02], "N101": [8.02, 0.14, 8.86], "N102": [0.66, 10.47, 7.12], "N103": [4.56, 7.74, 3.34], "N104": [0.38, 4.84, 1.72], "N105": [4.53, 5.74, 8.02], "N106": [10.12, 5.24, 9.42], "N107": [9.69, 2.97, 3.39], "As108": [2.25, 2.77, 8.8]}}, "gap_in_hse06_ev": 3.39, "gap_in_r2scan_ev": 2.66, "levels": [{"charges": "+2/+1", "above_valence_edge_in_hse06_ev": 1.73, "below_conduction_edge_in_hse06_ev": 1.66, "above_valence_edge_in_r2scan_ev": 0.98}, {"charges": "+1/0", "above_valence_edge_in_hse06_ev": 1.6, "below_conduction_edge_in_hse06_ev": 1.79, "above_valence_edge_in_r2scan_ev": 1.06}, {"charges": "0/−1", "above_valence_edge_in_hse06_ev": 3.21, "below_conduction_edge_in_hse06_ev": 0.18, "above_valence_edge_in_r2scan_ev": 2.53}, {"charges": "+2/0", "above_valence_edge_in_hse06_ev": 1.66, "below_conduction_edge_in_hse06_ev": 1.73, "above_valence_edge_in_r2scan_ev": 1.02}], "vertical_levels": [{"from_charge": "+1", "to_charge": "+2", "above_valence_edge_in_hse06_ev": -0.06, "below_conduction_edge_in_hse06_ev": 3.45, "notes_on_hse06": ["Here it lies within the valence band."]}, {"from_charge": "+1", "to_charge": "0", "above_valence_edge_in_hse06_ev": 2.46, "below_conduction_edge_in_hse06_ev": 0.93}, {"from_charge": "−1", "to_charge": "0", "above_valence_edge_in_hse06_ev": 1.56, "below_conduction_edge_in_hse06_ev": 1.83}], "u_by_charge_in_hse06_ev": {"+1": -0.13, "0": 1.61}, "states_in_hse06": [{"charge": "+2", "unpaired_electrons": 0, "lowest_of_the_charges_tried_at_fermi_levels": "below 1.66 eV", "formation_energy_in_r2scan_ev": 3.39, "correction_included_in_hse06_ev": 1.0, "bonds_of_the_added_As": "N at 1.83, N at 1.83, N at 1.84, N at 1.87 Å", "unpaired_electrons_tried_in_either_method": [0], "starts": {"HSE06": 1, "r²SCAN": 11}, "largest_force_ev_per_angstrom": 0.02}, {"charge": "+1", "unpaired_electrons": 1, "carriers": "on or beside the defect", "formation_energy_in_r2scan_ev": 4.38, "correction_included_in_hse06_ev": 0.3, "bonds_of_the_added_As": "N at 1.89, N at 1.90, N at 1.96 Å", "atoms_with_most_spin": [{"atom": "N93", "spin": 0.52, "from_the_added_atom_angstrom": 2.4, "bonds": "Al at 1.86, Al at 1.89, Al at 1.97 Å"}, {"atom": "As108", "spin": 0.17}, {"atom": "N60", "spin": 0.12, "from_the_added_atom_angstrom": 2.0, "bonds": "Al at 1.92, Al at 1.94, As at 1.96, Al at 1.97 Å"}], "unpaired_electrons_tried_in_either_method": [1], "starts": {"HSE06": 1, "r²SCAN": 10}, "largest_force_ev_per_angstrom": 0.012, "relaxed_positions_of_atoms_that_moved_over_0.15_angstrom": {"N93": [2.16, 0.6, 9.71]}}, {"charge": "0", "unpaired_electrons": 0, "carriers": "on or beside the defect", "lowest_of_the_charges_tried_at_fermi_levels": "above 1.66 eV and below 3.21 eV", "formation_energy_in_r2scan_ev": 5.44, "bonds_of_the_added_As": "N at 1.93, N at 1.94, N at 2.00 Å", "unpaired_electrons_tried_in_either_method": [0, 2], "starts": {"HSE06": 1, "r²SCAN": 19}, "largest_force_ev_per_angstrom": 0.035, "relaxed_positions_of_atoms_that_moved_over_0.15_angstrom": {"Al19": [2.15, 10.19, 8.23], "Al23": [1.38, 5.84, 9.24], "Al53": [3.63, 0.1, 0.38], "N60": [2.57, 4.54, 9.9], "N69": [10.06, 9.85, 0.83], "N90": [3.42, 9.1, 1.28], "N93": [2.12, 0.32, 9.8]}}, {"charge": "−1", "unpaired_electrons": 1, "carriers": "on or beside the defect", "lowest_of_the_charges_tried_at_fermi_levels": "above 3.21 eV", "formation_energy_in_r2scan_ev": 7.97, "correction_included_in_hse06_ev": 0.07, "bonds_of_the_added_As": "N at 2.01, N at 2.04 Å", "atoms_with_most_spin": [{"atom": "As108", "spin": 0.55}, {"atom": "N64", "spin": 0.16, "from_the_added_atom_angstrom": 2.7, "bonds": "Al at 1.81, Al at 1.82, Al at 1.84 Å"}], "unpaired_electrons_tried_in_either_method": [1], "starts": {"HSE06": 1, "r²SCAN": 17}, "largest_force_ev_per_angstrom": 0.038, "relaxed_positions_of_atoms_that_moved_over_0.15_angstrom": {"Al37": [10.36, 7.45, 4.18], "N60": [2.65, 4.64, 10.0], "N64": [0.59, 3.2, 7.53], "N90": [3.31, 9.17, 1.25], "N93": [2.13, 0.44, 9.73], "As108": [2.6, 2.76, 9.21]}}]}